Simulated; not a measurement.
{"formula": "C25H32F6NO2PRu", "space_group": "P1", "property": "effective masses", "method": {"name": "r²SCAN+rVV10 without spin–orbit coupling or phonons, as the bare bands' conductivity masses, averaged over each edge's carriers at 300 K", "program": "The DFT code and BoltzTraP2 26.3.1"}, "notes": ["A carrier's mass is the harmonic mean over directions.", "The distance to the next band is the least at one k-point, among the states within 0.1 eV of the edge.", "A density-of-states mass gives the effective density of states at 300 K, and can lie under the conductivity mass where a band isn't parabolic.", "Values are capped at 50 mₑ. A heavier mass is only rough, and the interpolation's noise can make it far too light.", "Coordinates of k are in the reciprocal axes of the conventional cell.", "The remaining notes are on the crystal's structure and ground state.", "In a crystal of molecules, the gap in r²SCAN+rVV10 was typically 35 to 45% narrower than by G₀W₀ in our tests."], "caution": "Some of these results are doubtful; see the notes after them.", "structure": {"cell": {"a": 8.155, "b": 8.165, "c": 9.396, "alpha": 75.14, "beta": 84.36, "gamma": 80.95}, "sites": [["N", "1a", 0.0071, -0.0007, 0.0002], ["H", "1a", 0.0358, 0.9293, 0.2991], ["H", "1a", 0.0882, 0.5946, 0.208], ["H", "1a", 0.1359, 0.4316, 0.873], ["H", "1a", 0.1692, 0.1629, 0.0164], ["H", "1a", 0.1386, 0.4402, 0.6092], ["H", "1a", 0.1898, 0.0643, 0.2844], ["H", "1a", 0.2303, 0.8859, 0.2054], ["H", "1a", 0.2417, 0.656, 0.9534], ["H", "1a", 0.2533, 0.6767, 0.4227], ["H", "1a", 0.3597, 0.9028, 0.4999], ["H", "1a", 0.3645, 0.1188, 0.5683], ["H", "1a", 0.4142, 0.7813, 1.0054], ["H", "1a", 0.4908, 0.3326, 0.6445], ["H", "1a", 0.5296, 0.0049, 0.0842], ["H", "1a", 0.5734, 0.2785, 0.9062], ["H", "1a", 0.611, 0.7076, 0.3672], ["H", "1a", 0.6615, 0.5321, 0.8602], ["H", "1a", 0.6527, 0.7122, 0.179], ["H", "1a", 0.6301, 0.5837, 0.6688], ["H", "1a", 0.723, 0.8677, 0.2522], ["H", "1a", 0.7359, 0.879, 0.4994], ["H", "1a", 0.8065, 0.1915, 0.4281], ["H", "1a", 0.8241, 0.4738, 0.7362], ["H", "1a", 0.8269, 0.1866, 0.1798], ["H", "1a", 0.8423, 0.4827, 0.3324], ["H", "1a", 0.8718, 0.7148, 0.9558], ["H", "1a", 0.8846, 0.3236, 0.01], ["H", "1a", 0.9179, 0.6347, 0.4056], ["H", "1a", 0.8605, 0.2812, 0.5681], ["H", "1a", 1.016, 0.167, 0.4754], ["H", "1a", 0.9791, 0.3228, 0.1716], ["H", "1a", 0.9811, 0.8805, 0.0548], ["Ru", "1a", 0.6363, 0.9721, 0.7761], ["C", "1a", 0.0681, 0.1027, 0.0844], ["C", "1a", 0.1351, 0.9882, 0.2266], ["C", "1a", 0.1845, 0.5355, 0.7919], ["C", "1a", 0.1849, 0.5411, 0.6428], ["C", "1a", 0.2457, 0.6623, 0.8367], ["C", "1a", 0.2482, 0.6742, 0.5387], ["C", "1a", 0.3076, 0.7981, 0.7331], ["C", "1a", 0.3086, 0.8019, 0.583], ["C", "1a", 0.3712, 0.9332, 0.7818], ["C", "1a", 0.3957, 0.0925, 0.6818], ["C", "1a", 0.421, 0.9042, 0.9284], ["C", "1a", 0.4671, 0.2171, 0.7258], ["C", "1a", 0.4895, 0.0304, 0.9733], ["C", "1a", 0.5141, 0.1866, 0.872], ["C", "1a", 0.7035, 0.7337, 0.275], ["C", "1a", 0.7208, 0.573, 0.75], ["C", "1a", 0.7837, 0.7388, 0.7328], ["C", "1a", 0.7865, 0.8753, 0.6025], ["C", "1a", 0.8552, 0.7907, 0.8442], ["C", "1a", 0.861, 0.0105, 0.63], ["C", "1a", 0.8645, 0.6159, 0.309], ["C", "1a", 0.8864, 0.1722, 0.5191], ["C", "1a", 0.9039, 0.9572, 0.7818], ["C", "1a", 0.9312, 0.2424, 0.1132], ["C", "1a", 0.98, 0.0643, 0.8565], ["P", "1a", 0.4157, 0.3726, 0.2481], ["O", "1a", 0.0158, 0.2057, 0.7876], ["O", "1a", 0.9783, 0.6523, 0.1824], ["F", "1a", 0.2584, 0.3272, 0.364], ["F", "1a", 0.316, 0.3425, 0.1191], ["F", "1a", 0.3308, 0.5741, 0.2097], ["F", "1a", 0.4971, 0.1738, 0.2868], ["F", "1a", 0.5125, 0.4054, 0.3774], ["F", "1a", 0.5683, 0.4238, 0.131]], "relaxed_in": "r²SCAN+rVV10", "starting_structure": "a measured one from the Crystallography Open Database"}, "values": {"electron_mass_mₑ": 3.6, "electron_masses_by_direction_mₑ": {"at 3° from b": 1.5, "at 5° from the normal to the bc plane": 5.6, "normal to the ab plane": "over 50"}, "electron_density_of_states_mass_mₑ": 4.6, "effective_density_of_conduction_states_at_300_K_per_cm3": 2.5e+20, "conduction_bottom_at": "zone-boundary point k = (0.5, 0, 0)", "distance_to_the_next_conduction_band_eV": 0.21, "hole_mass_mₑ": 32, "hole_masses_by_direction_mₑ": {"at 5° from a": 16, "at 15° from b": 40, "at 5° from the normal to the ab plane": "over 50"}, "hole_density_of_states_mass_mₑ": 16, "effective_density_of_valence_states_at_300_K_per_cm3": 1.7e+21, "valence_top_at": "zone-boundary point k = (0.5, 0.5, 0.5)", "distance_to_the_next_valence_band_eV": 0.02}, "ground_state": {"method": "r²SCAN+rVV10", "program": "dft", "energy_above_hull_meV_per_atom": 112, "magnetic_order": "none"}, "notes_on_the_results": {"notes": ["Electrons, whose edge lies at the zone-boundary point k = (0.5, 0, 0): 1.51 mₑ at 3° from b, 5.64 at 5° from the normal to the bc plane and 220 normal to the ab plane, with a harmonic mean of 3.56. Their density-of-states mass, with all bands and valleys, is 4.63 mₑ. At the edge's own wavevector, the next band lies 0.31 eV higher. Among the states within 0.1 eV of the edge, that vertical distance falls to about 0.21 eV.", "Holes, whose edge lies at the zone-boundary point k = (0.5, 0.5, 0.5): 15.5 mₑ at 5° from a, 40.2 at 15° from b and 190 at 5° from the normal to the ab plane, with a harmonic mean of 31.7. Their density-of-states mass, with all bands and valleys, is 16.4 mₑ. At the edge's own wavevector, the next band lies 0.05 eV lower. Among the states within 0.1 eV of the edge, that vertical distance falls to about 0.02 eV.", "HSE06 puts the valence top at zone-boundary point k = (0.5, 0.5, 0), so the holes' masses may differ from these.", "The remaining notes are on the crystal's structure and ground state.", "Its volume ends 7% smaller than in the measured structure from which it began. The calculation leaves out thermal and zero-point expansion."], "on_the_method": {"known_error": "We have no test on crystals of molecules or on bands as narrow as its electrons' and holes', whose masses depend strongly on the functional, and whose real carriers often hop as small polarons."}}, "run_times": {"this_property": ["r²SCAN+rVV10 single point with band energies, 6 runs (68 atoms, 18 k-points): from 12 s (bands at 1 k-point) to 1.9 min (bands at 320 k-points) on 16 vCPUs (AMD EPYC), summing to 6.1 min.", "BoltzTraP2, band interpolation and Boltzmann transport (68 atoms, 7 bands, 326 irreducible k-points): 11 s on 4 vCPUs (AMD EPYC).", "Together these used 99 vCPU-minutes."]}}